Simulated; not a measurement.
{"film": "amorphous In–Ga–Zn oxide (In:Ga:Zn = 5:1:6)", "defect": "one or two trapped holes", "series": "Trapped holes in amorphous In–Ga–Zn oxide (In:Ga:Zn = 5:1:6), from site to site", "method": "Plane-wave PAW DFT in our DFT code, at the one k-point (¼, ¼, ¼) and at the film's own fixed lattice. r²SCAN found the structures, with the middle of a smooth cutoff at 330 eV in the searches and then at 540 eV. HSE06, DD-PBE0 and HISS are single points at those structures, at 510 eV. DD-PBE0 has 1/ε∞ = 0.256 of exact exchange, by the film's calculated ε∞, and HISS is a double range-separated hybrid. An even number of electrons was relaxed without spin, and then tested for a lower magnetic state in r²SCAN, but not in the hybrids. \"HSE06, relaxed\" is no single point, but has each structure converged again in HSE06. At each charge DFT relaxed starting structures about the site. Where a first round of those gave a form of the wanted sort, with an even number of electrons, a learned potential proposed more. The lowest form of that sort was taken, which needn't be the lowest in the cell. Where hops were searched, it then settled, step by step, into any lower minimum that it reaches with its charge kept, either over less than 0.2 eV or, if that minimum is no hop away, by a way no higher than its lowest hop. The film wasn't annealed about it. No atom comes or goes, and charge 0 is the perfect film. At +2 two O are bonded, as a peroxide. The first starts lay within about 3.5 Å of the chosen O, and were followed wherever they relaxed to. At +1 one hole is trapped, within 4.2 Å of the chosen O, and may lie on other atoms. A single hole counts as trapped if two atoms have at least 0.45 of its spin in r²SCAN, by Hirshfeld's moments. r²SCAN tends to spread a hole, and to distort the film too little about it. It may find none where a hybrid would, and the hybrids' single points may bind one too weakly. That, or a missed form, would make the correlation energy U too low. So a hole was also relaxed in HSE06 directly, with the metals pushed back from one O near the defect, and the spin set there. It began from r²SCAN's lowest minimum, or from the form with no hole, and r²SCAN's starts may include its result. In \"HSE06, relaxed\", levels and comparisons between sites take the lower of the two forms, unless that hole went over 4.2 Å away. Where it's over 0.1 eV the lower, those comparisons leave out the other methods' values that involve this charge, as a film's means always do. They leave out those values in every method where HSE06's hole didn't stay at the defect, and r²SCAN's lies over 0.2 eV above one that spread or went elsewhere. A formation energy has the Fermi level at the same method's conduction edge and has Kumagai and Oba's correction for a charge's images. A level (q/q′) is the Fermi level at which those charges' lowest forms tie. Unless they say otherwise, levels are counted from the same method's conduction edge in the perfect cell, with its atoms at rest, so a positive one is in the band. The valence edge is that cell's highest filled level, and a level under it means that the holes would rather be in the band. Two charges' forms may lie at different places, and what is calculated from both then includes the energy of that move. The edges are from a 2×2×2 mesh through Γ. Electrons that spread over more than a quarter of the atoms are the band's, and give no value. Atoms' charges and spins, lengths and harmonic wavenumbers are r²SCAN's, the last with all but the defect's own atoms held. A free energy adds the ideal gases, those atoms' modes and an O₂'s spin states, less the chosen O's three modes for each O of the film that those atoms include or replace, and no other change in the film's vibrations or edges. To see whether the glass itself had relaxed, each of r²SCAN's forms was undone and relaxed, which can miss a gain. A form one hop away wasn't, and may include one. It's the end of a hop that was recorded, and others may end lower. In, Ga and Zn count as bonded to O, F or N within 2.65, 2.35 and 2.5 Å, and to Cl within 0.35 more. Two anions are bonded within 2.1 Å, or 2.3 with Cl. A metal's count of O leaves out an added O₂. Its bond to O is broken or made if it passes that length by 0.15 Å on both sides. Coordinates are in Å from the middle of the defect's anions, or from the O that has most of a lone hole, as are a form's distances to the chosen site and to other forms. The film's change leaves out any atom that is added or taken out, with its bonds.", "film's_making": "The film is modelled by 7 cubic, periodic and stoichiometric cells of 162 atoms, with no surface and no hydrogen of their own. A learned potential cooled each from a melt, at 10 K/ps from 1,900 to 700 K, at no pressure. 1 more of this film's cells was dropped for beginning to crystallise. r²SCAN relaxed the cells to zero pressure, though a cube keeps a shear stress of about 1 GPa, and aged them: it put a vacancy (neutral, and +2) or a proton at each O, or a hydride beside each metal atom, relaxed, undid that and relaxed again, and kept any form that was over 0.04 eV lower with no O–O or metal–metal bond. A wider search can still find lower ones. A sputtered or ALD film isn't made so, and its structure may differ.", "known_errors": "At 30 sites of ten such defects in three compositions, r²SCAN's search was repeated with up to twice the starts and other random shakes. Of their 55 forms, 51 kept their energy within 0.05 eV. The other four differed by 0.3 to 0.5 eV (20 to 35% of r²SCAN's mean gap), two each way, so a search can miss a lower form. In cells four times as large, relaxed again in r²SCAN at the lower cutoff and with no new search, 55 formation energies moved by 0.13 eV, and 39 levels by 0.12 (root mean squares; both about 9% of that gap). Those of charged added O, of two holes and of two trapped electrons moved by up to 0.5. One lone hole spread further there. At the same structures, 16 r²SCAN levels differed in VASP by 0.04 eV, and 47 formation energies by 0.08 (root mean squares; 3 and 6% of that gap). From each method's conduction edge, 27 two-electron levels of added O, and of N, F or Cl in an O's place, lay on average 0.60 eV higher in r²SCAN than in the RPA with G₀W₀'s edge, and 0.42 higher in HSE06 (20 and 14% of G₀W₀'s gap). DD-PBE0's and HISS's differed from the RPA's by 2 and 4% of it (root mean squares).", "lab_check": "No energy or level of this defect in an amorphous film was compared with a measurement, so those and their trends with composition are unchecked. We found no sound measured energy of a peroxide of In, Ga or Zn. In crystals, the enthalpies of making Li₂O₂, SrO₂ and BaO₂ from their metals' oxides and O₂ were compared with measured ones, at 298 K and with r²SCAN's harmonic modes. HSE06's were too high by 0.29 eV for each added O (a root mean square; 49% of their size), which misses our bar of 0.2 eV, DD-PBE0's by 49%, HISS's by 41% and r²SCAN's by 27%. HSE06's changes between metals were off by 17% of the measured changes, within our bar of 50%. In crystalline β-Ga₂O₃ a spin resonance is put down to a hole that traps itself on one O, though that is disputed. r²SCAN's search found none there, which is a miss. HSE06's direct relaxation was added after that, and so doesn't count, but traps one, with its level 0.14 eV (3% of the gap) over the valence edge. HSE06's gap of amorphous InGaZnO₄ is 21% under measured ones, and DD-PBE0's and HISS's are 8 to 9% over.", "cell": {"atoms": "In30 Ga6 Zn36 O90", "side_Å": 12.73, "film's_density_g/cm³": 6.14}, "site": "cell 7, site 127, an O that was chosen for having the largest share of its cell's highest filled level in r²SCAN", "that_O_in_the_perfect_film": {"its_metals_(and_how_many_O_each_has)": "Zn at 1.89 Å (5 O), Zn at 1.93 Å (4 O), Zn at 1.95 Å (5 O), Zn at 2.04 Å (5 O)", "Bader_charge_e": -1.28, "electron's_potential_energy_over_the_mean_at_O_eV": 0.33, "atoms_within_3.5_Å_of_it_xyz": "O 0.00 0.00 0.00; Zn 0.13 1.57 -1.04; Zn -1.50 -1.08 -0.55; Zn 1.67 -0.95 0.33; Zn 0.10 0.81 1.87; O 1.82 -0.19 2.12; O 0.02 2.66 1.04; O -0.53 -2.05 -1.96; O 0.99 -2.83 0.78; O 0.08 0.90 -3.01; O -3.17 -0.12 -0.31; O -1.45 0.22 2.84; O 3.20 0.78 -0.26; O -1.93 2.35 -1.42; O -2.39 -2.23 0.88; Ga -0.54 -0.82 -3.32"}, "cell's_gap_eV": {"r²SCAN": 1.12, "HSE06": 2.21, "DD-PBE0": 2.95, "HISS": 3.11, "HSE06, relaxed": 2.25}, "calculated_static_permittivity_in_the_correction": 13.6, "charges": [{"charge": "+2", "starting_structures": "50, of which 6 shared their charge with a band, or had no bond to hold it", "it_is": "a peroxide ion", "bonds": ["O–O at 1.493 Å"], "its_anions": [{"atom": "O", "its_metals_(and_how_many_O_each_has)": "Zn at 1.91 Å (4 O), Zn at 2.06 Å (5 O), Zn at 2.36 Å (5 O)", "Bader_charge_e": -0.72}, {"atom": "O", "its_metals_(and_how_many_O_each_has)": "Ga at 1.92 Å (4 O), In at 2.42 Å (6 O)", "Bader_charge_e": -0.71}], "from_the_chosen_site_Å": 1.91, "film's_change": {"furthest_move": "O by 1.38 Å", "move_over_0.5_Å": "5 O", "bonds_broken": "1 In–O and 3 Zn–O", "bonds_made": "2 Zn–O"}, "atoms_within_3.5_Å_xyz": "O -0.29 0.03 0.69; O 0.29 -0.03 -0.69; Ga -1.15 -0.93 -1.56; Zn -0.71 1.86 1.02; Zn 1.06 -0.83 1.97; O -1.44 -2.26 -0.36; Zn -2.08 -1.40 1.28; O 0.74 2.77 0.11; Zn 2.82 -0.58 -0.06; In 1.13 1.90 -1.89; O 2.59 0.65 1.53; O 2.06 -2.19 0.86; O -2.51 0.21 -1.92; O -0.38 -2.27 2.18; O 2.96 0.78 -1.43; O -0.21 -1.60 -2.97; In 0.33 -3.39 0.52", "its_own_atoms'_wavenumbers_cm⁻¹": [850, 530, 496, 335, 258, 220], "formation_energy_eV": {"r²SCAN": 2.59, "HSE06": 2.87, "DD-PBE0": 3.53, "HISS": 3.7, "HSE06, relaxed": 2.87}, "of_which_the_images'_correction_in_r²SCAN_eV": 0.37}, {"charge": "+1", "starting_structures": "12, of which 12 spread the hole over many atoms", "no_form_in_r²SCAN": "r²SCAN found none here.", "the_hole_as_it_relaxed_in_HSE06_directly,_with_that_method's_lengths_and_spins": {"atoms_with_at_least_0.1_of_the_hole's_spin": [{"atom": "O", "its_metals_(and_how_many_O_each_has)": "Ga at 1.86 Å (4 O), Zn at 1.97 Å (5 O), In at 2.18 Å (6 O)", "spin": 0.27}, {"atom": "O", "its_metals_(and_how_many_O_each_has)": "Zn at 1.87 Å (5 O), Zn at 1.96 Å (4 O), Zn at 1.98 Å (4 O), Zn at 2.07 Å (5 O)", "spin": 0.19, "from_the_first_Å": 2.79}, {"atom": "O", "its_metals_(and_how_many_O_each_has)": "Zn at 1.89 Å (5 O), Zn at 2.03 Å (4 O), In at 2.13 Å (5 O), In at 2.29 Å (6 O)", "spin": 0.17, "from_the_first_Å": 2.65}, {"atom": "Zn", "spin": 0.14, "from_the_first_Å": 1.97}], "from_the_chosen_site_Å": 2.72, "from_the_other_charges'_forms_Å": {"+2": 0.9}, "film's_change": {"furthest_move": "O by 1.12 Å", "move_over_0.5_Å": "2 O and 1 Zn", "bonds_broken": "1 In–O and 2 Zn–O"}, "formation_energy_eV": {"HSE06, relaxed": 1.91}}}], "levels_from_the_conduction_edge_eV": {"(+2/0)": {"r²SCAN": -1.29, "HSE06": -1.43, "DD-PBE0": -1.76, "HISS": -1.85, "HSE06, relaxed": -1.43}, "(+2/+1)": {"HSE06, relaxed": -0.95}, "(+1/0)": {"HSE06, relaxed": -1.91}}, "those_levels_over_the_valence_edge_eV": {"(+2/0)": {"r²SCAN": -0.17, "HSE06": 0.77, "DD-PBE0": 1.19, "HISS": 1.25, "HSE06, relaxed": 0.82}, "(+2/+1)": {"HSE06, relaxed": 1.3}, "(+1/0)": {"HSE06, relaxed": 0.34}}, "correlation_energy_U,_the_second_electron's_level_less_the_first's_eV": {"HSE06, relaxed": -0.96}, "notes": ["In r²SCAN the level (+2/0) is under the valence edge, so that charge's holes would rather be in the band."], "note_on_the_runs": "A run of rough relaxations has up to four, with the time of all and the steps of the longest.", "run_times": ["rough r²SCAN relaxations of a search, in our DFT code, 32 runs (162 atoms): 197 to 1,866 s each on 4 vCPUs (AMD EPYC, Intel Xeon).", "relaxations with a learned potential, and not DFT (162 atoms): 7 s on one shared H100.", "r²SCAN relaxation and single point, in our DFT code (162 atoms): 141 s on 8 vCPUs (AMD EPYC).", "single points in HSE06, DD-PBE0, HISS, with the search for lower states, in our DFT code (162 atoms): 41 s on one H100.", "HSE06 relaxation and single point, in our DFT code, 2 runs (162 atoms): 31 to 85 s each on one H100.", "r²SCAN force constants by finite differences, in our DFT code, 2 runs (162 atoms): 339 to 706 s each on 8 vCPUs (Intel Xeon).", "r²SCAN relaxation and single point, in our DFT code (162 atoms): 15 s on one H200.", "rough r²SCAN relaxations of a search, in our DFT code (162 atoms): 50 s on 8 vCPUs (AMD EPYC).", "single points in HSE06, DD-PBE0, HISS, with the search for lower states, in our DFT code (162 atoms): 44 s on one H200.", "HSE06 relaxation and single point, in our DFT code (162 atoms): 24 s on one H200.", "single points in r²SCAN, HSE06, DD-PBE0, HISS, with the search for lower states, in our DFT code (162 atoms): 116 s on one H200.", "single points in HSE06, with the search for lower states, in our DFT code (162 atoms): 35 s on one H200."]}